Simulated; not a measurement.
{"formula": "CsEuVS4", "space_group": "P2_1/m", "property": "electric field gradients and quadrupole couplings", "method": {"name": "r²SCAN+rVV10", "program": "dft", "known_error": "In our tests on 74 crystals, none a known magnet or with a U, 83 quadrupole couplings lay typically 10% from the measured ones, but small ones can be far off, and in four salts with nearly degenerate d orbitals Fe's Mössbauer splittings were mostly 1.6 to 3 times too large."}, "notes": ["The gradients are for atoms at rest. Vzz is the tensor's principal value of largest size. A coupling is the size of eQVzz/h, for the isotope's tabulated quadrupole moment Q (Stone, IAEA, INDC(NDS)-0833, 2021). A site's number counts its element's sites in the structure's order.", "Spin–orbit coupling is left out, which can move the gradients at and beside Eu. In our tests it moved some heavy elements' by next to nothing, and Bi's in Bi₂Se₃ by over half.", "We haven't compared a gradient at Eu with measurement, so the known error doesn't cover it.", "The gradients are those of the magnetic state, whose order, uneven filling of the orbitals or slight distortion can give a site a gradient or an asymmetry that the structure's symmetry forbids. Where it makes a site's atoms differ, the largest is given. An NQR line leaves out the hyperfine field of that order, which would split it.", "The remaining notes are on the crystal's structure and ground state.", "r²SCAN can make the volume of a compound of divalent Eu 5% too small.", "r²SCAN puts europium's filled 4f states too high, so the real gap may be much wider than r²SCAN's.", "r²SCAN+rVV10 can choose the wrong magnetic order, or give one to a crystal that really has none."], "caution": "The crystal's structure or ground state is in some doubt; see the notes after the results.", "values": {"sites": {"Cs": {"Vzz_1e21_V_per_m2": 5.21, "asymmetry": 0.45, "isotope": "133Cs", "quadrupole_coupling_size_MHz": 0.432, "highest_NQR_line_MHz": 0.091}, "Eu": {"Vzz_1e21_V_per_m2": 8.37, "asymmetry": 0.71, "isotope": "151Eu", "quadrupole_coupling_size_MHz": 183, "highest_NQR_line_MHz": 50.7}, "V": {"Vzz_1e21_V_per_m2": -2.09, "asymmetry": 0.58, "Vzz_axis": "at 86° to its shortest bond (to S)", "isotope": "51V", "quadrupole_coupling_size_MHz": 2.63, "highest_NQR_line_MHz": 0.544}, "S1": {"Vzz_1e21_V_per_m2": -1.12, "asymmetry": 0.58, "isotope": "33S", "quadrupole_coupling_size_MHz": 1.88, "highest_NQR_line_MHz": 0.993}, "S2": {"Vzz_1e21_V_per_m2": 1.06, "asymmetry": 0.6, "isotope": "33S", "quadrupole_coupling_size_MHz": 1.77, "highest_NQR_line_MHz": 0.94}, "S3": {"Vzz_1e21_V_per_m2": -0.93, "asymmetry": 0.4, "isotope": "33S", "quadrupole_coupling_size_MHz": 1.56, "highest_NQR_line_MHz": 0.8}}}, "structure": {"cell": {"a": 6.5, "b": 6.682, "c": 9.459, "beta": 109.22}, "sites": [["Cs", "2e", 0.214, 0.25, 0.4315], ["Eu", "2e", 0.2705, 0.25, 0.9589], ["V", "2e", 0.6981, 0.25, 0.8253], ["S", "2e", 0.8934, 0.25, 0.0571], ["S", "2e", 0.8987, 0.25, 0.6847], ["S", "4f", 0.5174, 0.0045, 0.2163]], "relaxed_in": "r²SCAN+rVV10", "starting_structure": "a guess, made by putting other elements into another crystal's structure, and relaxing or resizing it with learned potentials"}, "ground_state": {"method": "r²SCAN+rVV10", "program": "dft", "energy_above_hull_meV_per_atom": 0, "magnetic_order": "ferromagnetic", "kind_of_order_is_decided_in_this_method": false}, "notes_on_the_results": {"notes": ["By Löwdin's projections, V's d orbitals hold 3.72 electrons, and dxy + dx²−y² − (dxz + dyz)/2 − dz² is −0.07, with z along the axis of Vzz. These counts move charge from anions to cations, so they compare only between sites with like neighbours, and to about 0.03 electron. A positive imbalance makes Vzz more positive, but uneven p orbitals, which aren't counted, often outweigh it.", "The remaining notes are on the crystal's structure and ground state.", "Learned potentials relaxed some other structures of this formula and put them higher, and DFT didn't calculate them, so one may still be lower.", "The magnetic order is undecided, since the lowest states are too close to rank with confidence."]}, "run_times": {"this_property": ["r²SCAN+rVV10 single point with electric field gradients (14 atoms, 120 k-points, spin-polarised): 50 s on 16 vCPUs (Intel Xeon).", "r²SCAN+rVV10 single point (14 atoms, 120 k-points, spin-polarised): 56 s on 16 vCPUs (Intel Xeon).", "Together these used 28 vCPU-minutes."]}}